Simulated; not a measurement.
{"formula": "Al2O3", "space_group": "R-3c", "property": "the elastic constants, and the bulk, shear and Young's moduli", "method": {"name": "small strains, starting from the crystal as relaxed in BEEF-vdW", "program": "VASP 6.6.1", "run_in": "BEEF-vdW", "as_run": ["VASP strained the relaxed crystal, in BEEF-vdW."], "in_general": "The cell is strained slightly along each independent direction, its atoms are relaxed, and the elastic constants are read from the stresses, in the ground state's own method and magnetic order. The moduli are Hill's means for a dense polycrystal at 0 K. They say how a perfect crystal gives at first, and nothing of when it yields or breaks. Our DFT code, VASP or ABINIT gives the forces and stresses, and our own scripts fit the constants to them. Outside our DFT code they also relax the atoms, and they correct VASP's stress for its cutoff."}, "notes": ["VASP strained the relaxed crystal, in BEEF-vdW."], "structure": {"cell": {"a": 4.813, "c": 13.124}, "sites": [["Al", "12c", 0, 0, 0.1476], ["O", "18e", 0.3063, 0, 0.25]], "relaxed_in": "BEEF-vdW", "starting_structure": "a measured one from the Crystallography Open Database"}, "values": {"bulk_modulus_in_GPa": 231, "shear_modulus_in_GPa": 146, "Young's_modulus_in_GPa": 362}, "notes_on_the_results": {"notes": ["Elastic constants in GPa (atoms relaxed under strains of about 1%, x along a and y in the plane of a and b): C₁₁ = 453, C₁₂ = 149, C₁₃ = 105, C₃₃ = 457, C₄₄ = 129, C₁₄ = 22.4.", "A polycrystal, by Hill's mean: bulk modulus 231 GPa, shear modulus 146 GPa, Young's modulus 362 GPa, Poisson's ratio 0.24."]}, "run_times": {"this_calculation": ["The learned potential PET-OMat, finite-difference Hessian to precondition DFT's relaxation, 4 runs (10 atoms): 10 s each on 4 vCPUs (AMD EPYC), summing to 40 s.", "VASP, BEEF-vdW relaxation in a fixed cell for the elastic constants, 4 runs (10 atoms, 6×6×6 k-mesh, 2 steps): 1.7 to 2.0 min each on 16 vCPUs, summing to 7.3 min.", "Together these used 2.0 vCPU-hours."]}}